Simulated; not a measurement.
{"formula": "Li2TlGaO4", "space_group": "I-42m", "property": "Bader charges", "method": {"name": "r²SCAN, with Bader's analysis of the density", "program": "our DFT code", "known_error": "In our tests on over 100 crystals, our DFT code's and VASP's mean charges of an element differed by 0.01 e in the median, and by about 0.3 e at most, in perchlorates, where our DFT code's match a calculation with all the electrons."}, "notes": ["A Bader charge is not an oxidation state: in a salt it's usually smaller, and in an alloy it also counts how the atoms share the space.", "Our own script averages the atoms' charges, and gives any maximum of the density on a bond between two like atoms of a non-metal or metalloid to those atoms.", "The values leave out spin–orbit coupling.", "The remaining notes are on the crystal's structure and ground state.", "The gap in r²SCAN is typically 20 to 30% too narrow, by our tests."], "values": {"mean_charges_e": {"Li": 0.89, "Tl": 1.47, "Ga": 1.88, "O": -1.28}, "mean_basin_volumes_Å3": {"Li": 3.0, "Tl": 18.8, "Ga": 8.9, "O": 15.4}}, "structure": {"cell": {"a": 4.724, "c": 8.522}, "sites": [["Li", "4d", 0, 0.5, 0.25], ["Tl", "2a", 0, 0, 0], ["Ga", "2b", 0, 0, 0.5], ["O", "8i", 0.2222, 0.2222, 0.3698]], "relaxed_in": "r²SCAN", "starting_structure": "a calculated one from the Alexandria database"}, "ground_state": {"method": "r²SCAN", "program": "our DFT code", "energy_above_hull_meV_per_atom": 23, "magnetic_order": "none"}, "run_times": {"this_property": ["Our DFT code, r²SCAN single point with Bader charges (8 atoms, 432 k-points): 8 s on 4 vCPUs (Intel Xeon)."]}}